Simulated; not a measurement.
{"formula": "Sr2PdZn3Ga4", "space_group": "P-4m2", "property": "electric field gradients and quadrupole couplings", "method": {"name": "r²SCAN", "program": "our DFT code", "known_error": "In our tests on 74 crystals, 83 quadrupole couplings of various elements lay typically 10% from the measured ones, and within 25% four times in five, though small ones can be far off."}, "notes": ["The gradients are for atoms at rest. Vzz is the tensor's principal value of largest size. A coupling is the size of eQVzz/h, for the isotope's tabulated quadrupole moment Q (Stone, IAEA, INDC(NDS)-0833, 2021). A site's number counts its element's sites in the structure's order.", "The gradient at Pd is what is left of large parts that cancel. In our repeats of gradients over 0.3 × 10²¹ V/m² that passed our other checks, our DFT code's and VASP's sizes differed by over a quarter at 3 of 36 sites of Pd and 12 of 55 of Pt."], "caution": "Some of these results are doubtful; see the notes after them.", "structure": {"cell": {"a": 4.367, "c": 10.578}, "sites": [["Sr", "2g", 0, 0.5, 0.247], ["Pd", "1a", 0, 0, 0], ["Zn", "1b", 0.5, 0.5, 0], ["Zn", "2g", 0, 0.5, 0.6345], ["Ga", "1c", 0.5, 0.5, 0.5], ["Ga", "1d", 0, 0, 0.5], ["Ga", "2g", 0, 0.5, 0.8778]], "relaxed_in": "r²SCAN", "starting_structure": "a calculated one from the Alexandria database"}, "values": {"sites": {"Sr": {"Vzz_1e21_V_per_m2": 0.85, "asymmetry": 0.54, "isotope": "87Sr", "quadrupole_coupling_size_MHz": 6.29, "highest_NQR_line_MHz": 1.02}, "Pd": {"Vzz_1e21_V_per_m2": 3.59, "asymmetry": 0.0, "isotope": "105Pd", "quadrupole_coupling_size_MHz": 57.3, "highest_NQR_line_MHz": 17.2}, "Zn1": {"Vzz_1e21_V_per_m2": 0.45, "asymmetry": 0.0, "isotope": "67Zn", "quadrupole_coupling_size_MHz": 1.33, "highest_NQR_line_MHz": 0.398}, "Zn2": {"Vzz_1e21_V_per_m2": null}, "Ga1": {"Vzz_1e21_V_per_m2": -5.93, "asymmetry": 0.0, "Vzz_axis": "along c", "isotope": "69Ga", "quadrupole_coupling_size_MHz": 24.5, "highest_NQR_line_MHz": 12.3}, "Ga2": {"Vzz_1e21_V_per_m2": -5.62, "asymmetry": 0.0, "Vzz_axis": "along c", "isotope": "69Ga", "quadrupole_coupling_size_MHz": 23.3, "highest_NQR_line_MHz": 11.6}, "Ga3": {"Vzz_1e21_V_per_m2": 0.92, "asymmetry": 0.12, "Vzz_axis": "along c (towards a neighbouring Zn)", "isotope": "69Ga", "quadrupole_coupling_size_MHz": 3.78, "highest_NQR_line_MHz": 1.9}}}, "ground_state": {"method": "r²SCAN", "program": "our DFT code", "energy_above_hull_meV_per_atom": 41, "magnetic_order": "none"}, "notes_on_the_results": {"notes": ["In 10²¹ V/m², Vzz comes out as −0.35 (asymmetry 0.09) at Zn2. That isn't given as a value, since it changes much with the k-points.", "At Ga1, a coarser mesh of k-points changes the gradient by 5%.", "At Ga2, a coarser mesh of k-points changes the gradient by 7%.", "At Ga3, a coarser mesh of k-points changes the gradient by 7%.", "By Löwdin's projections, Ga1's p orbital along the axis of Vzz holds 1.00 electrons, and the two across it 0.77 each on average; Ga2's p orbital along the axis of Vzz holds 1.00 electrons, and the two across it 0.77 each on average; Ga3's p orbital along the axis of Vzz holds 0.90 electrons, and the two across it 0.89 each on average. These counts move charge from anions to cations, so they compare only between sites with like neighbours, and to about 0.03 electron. In our tests such counts followed large changes of a gradient, but not always those of about 10%.", "At Sr, Pd and Zn1, a coarser mesh of k-points may change the gradient by up to a quarter, or by 0.04 × 10²¹ V/m² where it is small."]}, "run_times": {"this_property": ["Our DFT code, r²SCAN single point with electric field gradients, 2 runs (10 atoms): 27 s (1,960 k-points) and 27 s (968 k-points) on 16 vCPUs (Intel Xeon).", "Our DFT code, r²SCAN single point (10 atoms, 432 k-points): 29 s on 4 vCPUs (AMD EPYC).", "Together these used 16 vCPU-minutes."]}}